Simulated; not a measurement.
{"series": "Guests making the same hops into vacancies of amorphous VN: hop 4, between sites of V", "what_changes": "the guest", "about": "These values are gathered from the members' own records, and the series may have further members that aren't given here. A pair of members is compared in the methods that have both. The methods disagree on it if two put it in opposite orders, each by more than any stated margin, and it's otherwise too close to tell if one is within that margin. Signs are counted likewise. A percentage is null where the mean size is within the margin. Agreement between methods doesn't show that they're right.", "quantities": [{"quantity": "the energy of putting the guest on that site, against both elements, in eV", "methods_and_checks": ["Plane-wave PAW DFT, on paths that a learned potential proposed, in cells of 100 to 120 atoms that learned potentials quenched. The other methods are single points on them, and PBEsol's and RPBE's are scaled to their own volumes. This sort of host hasn't been checked. In metallic glasses, changes between guests in the main method's mean activation over the host's own atom missed those in measured activation energies of diffusion by 105% of their size. Sites differ, and one guest's barriers in one host scatter by a median 60% of their mean."], "members": [{"member": "Li"}, {"member": "Be"}, {"member": "B"}, {"member": "Na"}, {"member": "Mg"}, {"member": "Al"}, {"member": "Si"}, {"member": "P"}, {"member": "K"}, {"member": "Ti"}, {"member": "Cr"}, {"member": "Mn"}, {"member": "Fe"}, {"member": "Co"}, {"member": "Ni"}, {"member": "Cu"}, {"member": "Zn"}, {"member": "Ga"}, {"member": "Ge"}, {"member": "Y"}, {"member": "Zr"}, {"member": "Nb"}, {"member": "Mo"}, {"member": "Ru"}, {"member": "Rh"}, {"member": "Pd"}, {"member": "Ag"}, {"member": "In"}, {"member": "Sn"}, {"member": "Sb"}, {"member": "La"}, {"member": "Hf"}, {"member": "Ta"}, {"member": "W"}, {"member": "Re"}, {"member": "Ir"}, {"member": "Pt"}, {"member": "Au"}, {"member": "Bi"}]}, {"quantity": "the guest's binding to the vacancy, positive where they attract, in eV", "methods_and_checks": ["Plane-wave PAW DFT, on paths that a learned potential proposed, in cells of 100 to 120 atoms that learned potentials quenched. The other methods are single points on them, and PBEsol's and RPBE's are scaled to their own volumes. This sort of host hasn't been checked. In metallic glasses, changes between guests in the main method's mean activation over the host's own atom missed those in measured activation energies of diffusion by 105% of their size. Sites differ, and one guest's barriers in one host scatter by a median 60% of their mean."], "members": [{"member": "Li"}, {"member": "Be"}, {"member": "B"}, {"member": "Na"}, {"member": "Mg"}, {"member": "Al"}, {"member": "Si"}, {"member": "P"}, {"member": "K"}, {"member": "Ti"}, {"member": "Cr"}, {"member": "Mn"}, {"member": "Fe"}, {"member": "Co"}, {"member": "Ni"}, {"member": "Cu"}, {"member": "Zn"}, {"member": "Ga"}, {"member": "Ge"}, {"member": "Y"}, {"member": "Zr"}, {"member": "Nb"}, {"member": "Mo"}, {"member": "Ru"}, {"member": "Rh"}, {"member": "Pd"}, {"member": "Ag"}, {"member": "In"}, {"member": "Sn"}, {"member": "Sb"}, {"member": "La"}, {"member": "Hf"}, {"member": "Ta"}, {"member": "W"}, {"member": "Re"}, {"member": "Ir"}, {"member": "Pt"}, {"member": "Au"}, {"member": "Bi"}]}, {"quantity": "the hop's barrier, in eV", "methods_and_checks": ["Plane-wave PAW DFT, on paths that a learned potential proposed, in cells of 100 to 120 atoms that learned potentials quenched. The other methods are single points on them, and PBEsol's and RPBE's are scaled to their own volumes. This sort of host hasn't been checked. In metallic glasses, changes between guests in the main method's mean activation over the host's own atom missed those in measured activation energies of diffusion by 105% of their size. Sites differ, and one guest's barriers in one host scatter by a median 60% of their mean."], "members": [{"member": "Li"}, {"member": "Be"}, {"member": "B"}, {"member": "Na"}, {"member": "Mg"}, {"member": "Al"}, {"member": "Si"}, {"member": "P"}, {"member": "K"}, {"member": "Ti"}, {"member": "V"}, {"member": "Cr"}, {"member": "Mn"}, {"member": "Fe"}, {"member": "Co"}, {"member": "Ni"}, {"member": "Cu"}, {"member": "Zn"}, {"member": "Ga"}, {"member": "Ge"}, {"member": "Y"}, {"member": "Zr"}, {"member": "Nb"}, {"member": "Mo"}, {"member": "Ru"}, {"member": "Rh"}, {"member": "Pd"}, {"member": "Ag"}, {"member": "In"}, {"member": "Sn"}, {"member": "Sb"}, {"member": "La"}, {"member": "Hf"}, {"member": "Ta"}, {"member": "W"}, {"member": "Re"}, {"member": "Ir"}, {"member": "Pt"}, {"member": "Au"}, {"member": "Bi"}]}, {"quantity": "the energy of forming the vacancy beside the guest and making the hop, over that for the host's own atom, in eV", "methods_and_checks": ["Plane-wave PAW DFT, on paths that a learned potential proposed, in cells of 100 to 120 atoms that learned potentials quenched. The other methods are single points on them, and PBEsol's and RPBE's are scaled to their own volumes. This sort of host hasn't been checked. In metallic glasses, changes between guests in the main method's mean activation over the host's own atom missed those in measured activation energies of diffusion by 105% of their size. Sites differ, and one guest's barriers in one host scatter by a median 60% of their mean."], "members": [{"member": "Li"}, {"member": "Be"}, {"member": "B"}, {"member": "Na"}, {"member": "Mg"}, {"member": "Al"}, {"member": "Si"}, {"member": "P"}, {"member": "K"}, {"member": "Ti"}, {"member": "Cr"}, {"member": "Mn"}, {"member": "Fe"}, {"member": "Co"}, {"member": "Ni"}, {"member": "Cu"}, {"member": "Zn"}, {"member": "Ga"}, {"member": "Ge"}, {"member": "Y"}, {"member": "Zr"}, {"member": "Nb"}, {"member": "Mo"}, {"member": "Ru"}, {"member": "Rh"}, {"member": "Pd"}, {"member": "Ag"}, {"member": "In"}, {"member": "Sn"}, {"member": "Sb"}, {"member": "La"}, {"member": "Hf"}, {"member": "Ta"}, {"member": "W"}, {"member": "Re"}, {"member": "Ir"}, {"member": "Pt"}, {"member": "Au"}, {"member": "Bi"}]}]}